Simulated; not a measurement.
{"formula": "Y2IrB10", "space_group": "Pbam", "property": "Bader charges", "method": {"name": "r²SCAN, with Bader's analysis of the density", "program": "our DFT code", "known_error": "In our tests on over 100 crystals, our DFT code's and VASP's mean charges of an element differed by 0.01 e in the median, and by about 0.3 e at most, in perchlorates, where our DFT code's match a calculation with all the electrons."}, "notes": ["Sites are numbered by element in the order of the structure's list, and are given only where an element's atoms differ by 0.05 e or more.", "A Bader charge is not an oxidation state: in a salt it's usually smaller, and in an alloy it also counts how the atoms share the space.", "Our own script averages the atoms' charges, and gives any maximum of the density on a bond between two like atoms of a non-metal or metalloid to those atoms.", "Electrons between the atoms, as in an electride, count as an atom's unless the density has a maximum there.", "The values leave out spin–orbit coupling."], "structure": {"cell": {"a": 5.67, "b": 11.318, "c": 4.168}, "sites": [["Y", "4g", 0.2063, 0.3661, 0], ["Ir", "2b", 0, 0, 0.5], ["B", "4h", 0.0552, 0.1929, 0.5], ["B", "4h", 0.119, 0.5425, 0.5], ["B", "4h", 0.1371, 0.6972, 0.5], ["B", "8i", 0.2195, 0.1189, 0.1989]], "relaxed_in": "r²SCAN", "starting_structure": "a calculated one from the Alexandria database"}, "values": {"mean_charges_e": {"Y": 1.95, "Ir": -0.73, "B": -0.32}, "charges_of_unlike_sites_e": {"B1": -0.28, "B2": -0.3, "B3": -0.39, "B4": -0.31}, "mean_basin_volumes_Å3": {"Y": 14.1, "Ir": 18.4, "B": 8.7}}, "ground_state": {"method": "r²SCAN", "program": "our DFT code", "energy_above_hull_meV_per_atom": 0, "magnetic_order": "none"}, "run_times": {"this_property": ["Our DFT code, r²SCAN single point with Bader charges (26 atoms, 324 k-points): 29 s on 16 vCPUs (AMD EPYC)."]}}